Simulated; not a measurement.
{"formula": "Ti6MnP2", "space_group": "P-62m", "property": "relaxed structure and formation energy", "method": {"name": "r²SCAN", "program": "dft", "known_error": "On magnetic metals in our tests, it missed measured formation enthalpies by 0.08 eV per atom and volumes by 2% on average. Its competing phases and elements may have used any of our builds. Put on one zero, their energies agreed within 0.13 meV per atom in nine of ten, but about one magnetic run in fifty ended in another state."}, "notes": ["A learned potential took the relaxation's first steps, and DFT finished it. No distortion of lower symmetry was looked for, except any that an order of spins or orbitals brings, so the crystal may be unstable against one.", "The hull is built from a list of measured and predicted phases of these elements, in the same method. Most of those were relaxed by a learned potential and then loosely by DFT, which in a few left the potential's cell as it was.", "In our tests the cohesive energies of 22 transition metals missed by 0.4 eV per atom on average, and a compound carries its elements' errors in proportion.", "The states at the Fermi level are averaged over about 0.1 eV.", "A label such as Ti1 counts that element's sites, in the structure's order.", "Our list of phases has no other structure of this formula, so none was compared.", "r²SCAN can give a metal moments that are too large, or that the real one lacks, and can choose the wrong order."], "values": {"formation_energy_eV_per_atom": -0.747, "energy_above_hull_meV_per_atom": 84, "cohesive_energy_eV_per_atom": 4.98, "band_gap_eV": 0.0, "states_at_fermi_level_per_eV_per_atom": 0.58, "unenhanced_sommerfeld_coefficient_mJ_per_K2_per_mol_of_atoms": 1.36, "density_g_per_cm3": 4.98, "volume_Å3_per_atom": 14.96, "magnetic_order": "ferromagnetic", "kind_of_order_is_decided_in_this_method": true, "net_moment_μB_per_formula_unit": 3.28, "dimensions_of_bonding": 3, "is_polar": false, "nearest_neighbours_Å": {"Ti–Mn": 2.41, "Ti–P": 2.57}, "neighbours": {"Ti1": "4 P at 2.65 Å, 8 Ti (2 at 2.80, 4 at 2.99 and 2 at 3.40 Å) and 1 Mn at 2.82 Å", "Ti2": "2 Mn at 2.41 Å, 2 P at 2.57 Å and 10 Ti (8 at 2.80 to 2.99 and 2 at 3.40 Å)", "Mn": "9 Ti (6 at 2.41 and 3 at 2.82 Å)", "P": "9 Ti (3 at 2.57 and 6 at 2.65 Å)"}, "shortest_distances_of_other_pairs_Å": {"Mn–Mn": 3.4}, "lowest_mixture_of_other_formulas": [{"formula": "Ti3P", "space_group": "P4_2/n", "share_of_atoms": 0.667, "formation_energy_eV_per_atom": -0.927, "structure_is_from": "the Materials Project"}, {"formula": "TiMn2", "space_group": "Cmcm", "share_of_atoms": 0.167, "formation_energy_eV_per_atom": -0.107, "structure_is_from": "the Materials Project"}, {"formula": "Ti2P", "space_group": "Pnma", "share_of_atoms": 0.167, "formation_energy_eV_per_atom": -1.165, "structure_is_from": "OQMD"}], "energy_above_that_mixture_meV_per_atom": 84}, "structure": {"cell": {"a": 6.766, "c": 3.397}, "sites": [["Ti", "3f", 0.4173, 0, 0], ["Ti", "3g", 0.7464, 0, 0.5], ["Mn", "1a", 0, 0, 0], ["P", "2d", "1/3", "2/3", 0.5]], "relaxed_in": "r²SCAN", "before_relaxation": {"source": "a guess, made by putting other elements into a structure that a learned potential had relaxed, and scaling its cell", "space_group": "P-62m", "cell": {"a": 6.867, "c": 3.341}, "sites": [["Ti", "3f", 0.4121, 0, 0], ["Ti", "3g", 0.7551, 0, 0.5], ["Mn", "1a", 0, 0, 0], ["P", "2d", "1/3", "2/3", 0.5]]}}, "notes_on_the_results": {"notes": ["Through its 4 P, Ti1 shares edges with 8 Ti, and corners with 16 Ti (Ti–P–Ti 70 to 140°). Through its 2 P, Ti2 shares edges with 2 Ti, and corners with 12 Ti (Ti–P–Ti 70 to 140°). That count leaves out Mn.", "The formation energy is relative to ω-Ti (lower in r²SCAN than its usual form), antiferromagnetic δ-Mn (lower in r²SCAN than its usual form) and black P (measured enthalpies usually start from red P or else from white P, which lies higher)."]}, "run_times": {"relaxation_and_ground_state": ["The learned potential PET-OMat, first guess at the structure, which DFT may not use (9 atoms): 8 s on 4 vCPUs (AMD EPYC).", "r²SCAN single point, 7 runs (9 atoms): from 14 s (112 k-points, spin-polarised) to 60 s (960 k-points, spin-polarised) on 4 vCPUs (AMD EPYC), summing to 3.5 min.", "r²SCAN single point, 11 runs (spin-polarised): from 13 s (18 atoms, 6×6×6 k-mesh, light settings) to 1.7 min (36 atoms, 144 k-points, light settings) on 16 vCPUs (AMD EPYC), summing to 7.4 min.", "r²SCAN relaxation, 3 runs (spin-polarised): from 18 s (9 atoms, 396 k-points, 6 steps) to 71 s (36 atoms, 72 k-points, 5 steps) on 16 vCPUs (AMD EPYC), summing to 2.5 min.", "r²SCAN single point with band energies (9 atoms, 960 k-points, bands at 158 k-points, spin-polarised): 28 s on 16 vCPUs (AMD EPYC).", "Together these used 3.0 vCPU-hours."]}}